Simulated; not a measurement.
{"material": "amorphous SiO₂/largely crystalline HfO₂ with an oxide layer of Tm", "family": "dipole layers between amorphous silica and largely crystalline hafnia", "design": {"dopant": "Tm", "codopant": null, "share": 50}, "added_cations_1e14_per_cm2": {"Tm": 7.26}, "method": "Learned potentials made this structure. NEP89 quenched the two films, and PET-MAD relaxed them, and then, with every mass set to 25 u, melted the middle of the stack at 5000 K, held it at 3200 K for 4.5 ps, cooled it to 1400 K in 9 ps and then to 100 K, and relaxed it. r²SCAN in our DFT code at 500 eV (PAW, Γ point, dipole correction) then relaxed it for up to 12 steps, towards 0.12 eV/Å. Atoms tagged 0 stayed where the potentials put them, and those tagged 2 moved as one body. The undoped stacks' and crystalline oxides' values were calculated beforehand in our DFT code, with the same PAW files. A threshold shift is the vacuum step of a blank, which is the same stack with a layer of HfO₂, less this stack's. The learned potential is poor for open 4f shells, so it melted Lu in place of Tm, and only the DFT relaxation tells the two apart. There Tm is trivalent, with its 4f electrons held in the core, so their levels are left out of the gap.", "check_against_measurements": "This method missed its check: for six elements, differences between mean shifts were 0.32 V off, where 0.25 was allowed and predicting no change gives 0.44. That supports a large change's direction, and not its size. The other quantities are unchecked. No measured shift was compared for Tm.", "limits": "There is no silicon channel, gate metal or fixed charge, and the layer was put at the interface by hand. The potentials have no explicit long-range electrostatics. PET-MAD's energies favour large dipoles more than r²SCAN's do, so it probably exaggerates differences between layers. The slab's free faces can set its gap. The melt's height is fixed by an assumed volume for each oxide, which the added thickness mostly repeats.", "note": "This is one small glass. Its step scatters from glass to glass by 0.6 to 1.2 V, depending on the layer, so only the mean of many is a prediction. A state's shares are as our DFT code divides it among the atoms, and another division would give other shares.", "caution": "Some of these results are doubtful; see the notes after them.", "zero_of_the_shifts": "The blank only adds HfO₂ to HfO₂, which should shift nothing, yet its vacuum step lies 0.26 ± 0.05 V from that of the stack with no layer, for an unknown cause. So the zero of these shifts is unsure by about that much, and those from the blank were mostly more negative than the measured ones.", "threshold_shift_of_all_cells_V": {"mean": -0.266, "standard_error": 0.083, "cells": 126, "mean_from_the_stack_with_no_layer": -0.01}, "r2SCAN": {"vacuum_step_hafnia_less_silica_eV": -2.594, "slab_gap_eV": 3.294, "highest_filled_state_shares": {"Si": 0.03, "O": 0.96, "Hf": 0.0, "Tm": 0.01}, "lowest_empty_state_shares": {"Si": 0.0, "O": 0.4, "Hf": 0.6, "Tm": 0.0}, "threshold_shift_V": 0.619, "largest_force_left_eV_per_angstrom": 0.046, "dopants": {"Tm": {"effective_coordination_number": 5.34, "oxygen_bond_angstrom": 2.223, "share_of_its_oxygens_on_Si": 0.76, "share_of_its_oxygens_on_Hf": 0.17}}, "Si_O_Si_bridges": 36, "oxygens_on_one_Si": 24, "O_O_bonds": 0}, "structure_from_the_learned_potentials": {"cell_angstrom": [10.5, 10.5, 29.0], "elements": "Si Si O O O Si O Si Si O O Si O O Si O O O O O O Si O O Si Si Si Si O O O Si O O O O Si O Si O O O O O Si O O O Si O O Si O Si O O Si O O O Si O Si O O O O O Si O Si O O O O Hf O Hf O Hf O O Hf O Hf Hf O O Hf O O O Hf O Hf O Hf O O O Hf O Hf O Hf Hf O Hf O O O O O O O O O O O O Hf O O O O Hf Hf O O Hf O O O Hf Hf Hf O Hf O O Hf O O O O O Tm O Tm Tm Tm O O O O O O Tm Tm O O Tm Tm O", "tags": "01101100010001111011011010111101100111011111110010010011101000001100010021211111222212222112121221111122111221211121212122121212122221222111221111111111111111111111", "positions_angstrom": [[5.265, 9.789, 6.175], [7.328, 5.909, 9.266], [2.504, 6.783, 12.369], [4.364, 3.748, 6.58], [8.485, 5.498, 10.364], [1.406, 5.588, 12.236], [2.082, 4.79, 7.23], [4.171, 7.804, 8.188], [0.012, 1.104, 6.902], [6.207, 2.157, 13.876], [4.382, 6.175, 7.908], [0.307, 8.926, 5.91], [2.952, 1.602, 7.385], [0.28, 8.347, 14.748], [9.991, 9.111, 11.022], [8.961, 1.603, 14.006], [7.886, 4.52, 13.186], [5.263, 8.869, 7.552], [9.83, 3.356, 11.11], [9.299, 0.197, 16.03], [6.665, 4.502, 8.7], [2.791, 9.424, 10.485], [1.801, 2.916, 9.127], [0.81, 10.486, 6.013], [7.623, 5.984, 16.611], [8.231, 9.89, 6.147], [5.546, 0.876, 14.588], [6.286, 8.472, 14.488], [3.554, 2.193, 12.312], [1.19, 9.131, 10.785], [0.596, 0.721, 8.4], [9.101, 1.727, 15.602], [2.058, 1.705, 19.82], [3.448, 6.298, 5.539], [4.139, 8.991, 5.249], [9.339, 10.412, 11.705], [2.738, 1.403, 13.513], [6.764, 2.734, 10.781], [2.056, 1.378, 8.718], [2.21, 4.256, 11.864], [9.35, 8.422, 9.708], [6.353, 10.061, 14.042], [6.214, 6.794, 10.065], [4.58, 4.789, 12.789], [9.914, 4.689, 10.262], [7.963, 2.553, 16.532], [1.498, 8.148, 5.119], [10.365, 4.466, 8.706], [1.449, 3.087, 15.775], [6.758, 9.815, 5.488], [2.825, 8.132, 7.33], [5.863, 3.396, 9.658], [8.307, 6.558, 8.0], [2.994, 7.885, 5.722], [3.671, 8.195, 9.692], [2.849, 0.349, 9.71], [3.738, 3.743, 11.834], [8.932, 0.849, 6.539], [9.996, 8.097, 12.322], [9.318, 9.075, 5.221], [3.603, 5.219, 6.8], [0.397, 2.699, 6.791], [4.455, 2.186, 7.186], [5.073, 0.924, 6.349], [4.465, 3.961, 10.384], [0.398, 5.792, 10.979], [5.297, 2.321, 8.585], [10.45, 8.149, 7.328], [1.056, 3.74, 7.9], [1.653, 0.268, 13.216], [9.045, 8.014, 8.158], [8.076, 9.159, 7.58], [2.179, 5.685, 23.821], [2.178, 6.976, 19.6], [9.174, 5.685, 23.818], [9.261, 8.453, 18.472], [9.159, 7.063, 19.906], [4.108, 5.993, 19.745], [3.545, 9.172, 11.88], [7.598, 0.578, 19.749], [9.167, 2.875, 23.877], [2.173, 0.434, 23.827], [0.425, 1.726, 23.455], [0.429, 0.473, 21.872], [9.057, 3.296, 18.245], [9.181, 9.564, 22.358], [9.179, 0.436, 23.829], [0.424, 3.199, 22.069], [3.926, 6.975, 23.453], [0.21, 7.006, 17.892], [8.932, 5.89, 15.684], [5.676, 8.124, 23.88], [7.381, 5.891, 19.766], [5.672, 0.434, 23.814], [2.258, 8.23, 18.035], [7.434, 0.467, 21.871], [2.177, 4.312, 22.35], [9.06, 4.476, 20.108], [0.447, 4.16, 18.395], [7.137, 2.323, 18.955], [5.841, 2.501, 17.275], [4.236, 7.152, 17.996], [9.172, 4.31, 22.352], [7.412, 5.721, 21.871], [0.432, 5.769, 19.672], [3.818, 0.463, 19.729], [1.915, 4.654, 15.968], [5.669, 4.314, 22.354], [2.179, 2.877, 23.878], [5.724, 0.892, 16.235], [2.176, 8.127, 23.879], [10.302, 2.849, 16.034], [2.225, 9.703, 20.25], [5.717, 4.736, 20.226], [7.431, 8.445, 22.068], [9.546, 1.611, 19.201], [5.672, 5.682, 23.832], [9.248, 9.756, 20.211], [3.914, 0.465, 21.866], [2.438, 7.358, 16.282], [5.677, 9.556, 22.35], [5.669, 2.875, 23.878], [2.185, 4.565, 20.265], [3.927, 8.441, 22.061], [7.537, 9.7, 18.301], [3.921, 1.725, 23.447], [2.466, 3.267, 18.614], [3.923, 3.189, 22.053], [5.908, 7.293, 19.73], [7.426, 6.974, 23.455], [0.429, 8.445, 22.058], [0.431, 5.722, 21.866], [7.419, 3.195, 22.059], [0.548, 0.367, 19.778], [0.429, 6.978, 23.449], [2.178, 9.563, 22.352], [3.93, 5.718, 21.87], [5.709, 8.635, 18.014], [5.705, 10.2, 20.091], [0.549, 9.527, 18.25], [7.422, 1.728, 23.449], [9.181, 8.125, 23.881], [4.95, 3.692, 16.028], [3.856, 9.644, 18.176], [3.949, 0.727, 14.379], [3.802, 4.721, 18.226], [6.062, 4.225, 14.155], [7.643, 7.277, 17.662], [8.925, 6.345, 13.3], [9.252, 9.783, 13.981], [4.618, 7.1, 11.661], [5.382, 7.547, 13.536], [6.251, 5.829, 15.799], [2.071, 2.235, 16.993], [0.467, 5.632, 13.586], [5.77, 8.496, 16.052], [7.641, 4.852, 17.885], [0.567, 6.446, 15.698], [3.962, 5.695, 16.337], [1.965, 2.576, 14.356], [4.337, 2.091, 18.655], [1.644, 8.672, 13.097], [8.281, 2.56, 12.185], [7.859, 8.062, 14.234]]}, "structure_after_r2SCAN": {"cell_angstrom": [10.5, 10.5, 29.0], "elements": "Si Si O O O Si O Si Si O O Si O O Si O O O O O O Si O O Si Si Si Si O O O Si O O O O Si O Si O O O O O Si O O O Si O O Si O Si O O Si O O O Si O Si O O O O O Si O Si O O O O Hf O Hf O Hf O O Hf O Hf Hf O O Hf O O O Hf O Hf O Hf O O O Hf O Hf O Hf Hf O Hf O O O O O O O O O O O O Hf O O O O Hf Hf O O Hf O O O Hf Hf Hf O Hf O O Hf O O O O O Tm O Tm Tm Tm O O O O O O Tm Tm O O Tm Tm O", "tags": "01101100010001111011011010111101100111011111110010010011101000001100010021211111222212222112121221111122111221211121212122121212122221222111221111111111111111111111", "positions_angstrom": [[5.265, 9.789, 6.175], [7.392, 5.868, 9.24], [2.694, 6.685, 12.017], [4.364, 3.748, 6.58], [8.523, 5.417, 10.352], [1.652, 5.446, 12.101], [2.082, 4.79, 7.23], [4.171, 7.804, 8.188], [0.012, 1.104, 6.902], [6.633, 1.948, 13.606], [4.382, 6.175, 7.908], [0.307, 8.926, 5.91], [2.952, 1.602, 7.385], [0.599, 8.233, 14.738], [10.171, 9.086, 10.967], [9.426, 1.462, 13.892], [8.327, 4.298, 13.01], [5.263, 8.869, 7.552], [9.915, 3.112, 10.904], [9.77, 0.104, 15.956], [6.665, 4.502, 8.7], [2.93, 9.463, 10.461], [1.811, 2.918, 9.123], [0.81, 10.486, 6.013], [8.176, 5.91, 16.367], [8.231, 9.89, 6.147], [5.98, 0.704, 14.387], [6.66, 8.293, 14.28], [3.848, 2.044, 12.186], [1.343, 9.133, 10.716], [0.596, 0.721, 8.4], [9.611, 1.623, 15.463], [2.728, 1.721, 19.612], [3.448, 6.298, 5.539], [4.139, 8.991, 5.249], [9.459, 10.377, 11.632], [3.113, 1.214, 13.405], [6.916, 2.643, 10.695], [2.056, 1.378, 8.718], [2.39, 4.082, 11.767], [9.429, 8.381, 9.714], [6.799, 9.887, 13.827], [6.324, 6.808, 10.022], [4.73, 4.625, 12.882], [9.904, 4.54, 10.25], [8.484, 2.507, 16.315], [1.498, 8.148, 5.119], [10.365, 4.466, 8.706], [1.971, 2.947, 15.68], [6.758, 9.815, 5.488], [2.825, 8.132, 7.33], [5.966, 3.344, 9.638], [8.307, 6.558, 8.0], [2.994, 7.885, 5.722], [3.74, 8.202, 9.681], [2.92, 0.387, 9.7], [3.943, 3.635, 11.836], [8.932, 0.849, 6.539], [10.285, 8.107, 12.29], [9.318, 9.075, 5.221], [3.603, 5.219, 6.8], [0.397, 2.699, 6.791], [4.455, 2.186, 7.186], [5.073, 0.924, 6.349], [4.654, 3.993, 10.42], [0.352, 5.588, 11.125], [5.297, 2.321, 8.585], [10.45, 8.149, 7.328], [1.056, 3.74, 7.9], [1.963, 0.122, 13.183], [9.045, 8.014, 8.158], [8.076, 9.159, 7.58], [2.87, 5.705, 23.541], [2.83, 6.976, 19.323], [9.866, 5.705, 23.538], [9.911, 8.476, 18.154], [9.794, 7.091, 19.618], [4.754, 5.965, 19.455], [3.739, 9.171, 11.826], [8.269, 0.558, 19.476], [9.859, 2.896, 23.597], [2.864, 0.454, 23.547], [1.117, 1.746, 23.175], [1.121, 0.493, 21.592], [9.675, 3.278, 17.987], [9.872, 9.584, 22.078], [9.87, 0.456, 23.549], [1.116, 3.219, 21.789], [4.618, 6.995, 23.174], [0.858, 6.989, 17.672], [9.478, 5.731, 15.461], [6.367, 8.145, 23.601], [8.041, 5.903, 19.491], [6.363, 0.454, 23.534], [2.912, 8.194, 17.721], [8.125, 0.488, 21.591], [2.868, 4.332, 22.07], [9.714, 4.488, 19.853], [1.073, 4.165, 18.167], [7.757, 2.285, 18.724], [6.444, 2.424, 17.023], [4.838, 7.123, 17.72], [9.863, 4.33, 22.072], [8.104, 5.741, 21.591], [1.074, 5.783, 19.402], [4.472, 0.449, 19.463], [2.49, 4.493, 15.871], [6.361, 4.334, 22.074], [2.87, 2.897, 23.598], [6.264, 0.784, 16.014], [2.868, 8.147, 23.6], [10.813, 2.743, 15.955], [2.882, 9.712, 19.991], [6.389, 4.737, 19.971], [8.122, 8.465, 21.789], [10.186, 1.605, 18.939], [6.363, 5.703, 23.552], [9.939, 9.757, 19.926], [4.606, 0.486, 21.586], [3.013, 7.284, 15.968], [6.368, 9.576, 22.07], [6.36, 2.895, 23.598], [2.876, 4.569, 19.991], [4.619, 8.461, 21.781], [8.159, 9.651, 18.064], [4.613, 1.745, 23.167], [3.12, 3.258, 18.357], [4.615, 3.209, 21.773], [6.537, 7.281, 19.46], [8.117, 6.994, 23.176], [1.121, 8.465, 21.779], [1.122, 5.742, 21.586], [8.11, 3.215, 21.779], [1.225, 0.38, 19.474], [1.12, 6.998, 23.169], [2.869, 9.583, 22.072], [4.622, 5.738, 21.59], [6.326, 8.611, 17.788], [6.362, 10.185, 19.835], [1.225, 9.513, 17.974], [8.113, 1.748, 23.17], [9.873, 8.145, 23.601], [5.496, 3.572, 15.805], [4.486, 9.621, 17.926], [4.374, 0.548, 14.224], [4.477, 4.689, 17.952], [6.496, 4.037, 13.898], [8.264, 7.238, 17.369], [9.339, 6.114, 13.11], [9.539, 9.628, 13.932], [4.797, 7.103, 11.516], [5.609, 7.43, 13.431], [6.805, 5.723, 15.559], [2.569, 2.059, 16.885], [0.931, 5.566, 13.55], [6.254, 8.392, 15.853], [8.226, 4.813, 17.66], [1.088, 6.311, 15.575], [4.567, 5.66, 16.031], [2.4, 2.413, 14.255], [4.955, 2.074, 18.407], [1.91, 8.524, 13.042], [8.51, 2.099, 11.988], [8.196, 7.821, 14.03]]}, "notes_on_the_results": {"known_limit": "Where our DFT code holds a lanthanide's 4f shell in the core, it uses pslibrary's PAW files with an added f projector. That projector was set by agreement with VASP, so a repeat in VASP isn't wholly independent. "}, "run_times": ["melt and quench of 2 cells with the learned potential PET-MAD, 64 runs (164 atoms): 2,026 to 4,630 s each on 4 vCPUs (AMD EPYC, Intel Xeon).", "r²SCAN relaxation in our DFT code, 127 runs (164 atoms): 117 to 1,345 s each on 16 vCPUs (AMD EPYC, Intel Xeon).", "HSE06 single point in our DFT code, 4 runs (164 atoms): 503 to 930 s each on 16 vCPUs (AMD EPYC, Intel Xeon)."]}